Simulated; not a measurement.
{"formula": "MoSeS", "space_group": "R3m", "property": "effective masses", "method": {"name": "r²SCAN+rVV10 without spin–orbit coupling or phonons, as the bare bands' conductivity masses, averaged over each edge's carriers at 300 K", "program": "The DFT code and BoltzTraP2 26.3.1", "known_error": "In our tests against HSE06 with spin–orbit coupling, r²SCAN's mean masses were 8% off for the electrons of 12 semiconductors and 13% off for the holes of nine, which were mostly too light."}, "notes": ["A carrier's mass is the harmonic mean over directions.", "The distance to the next band is the least at one k-point, among the states within 0.1 eV of the edge.", "Coordinates of k are in the reciprocal axes of the conventional cell."], "caution": "The crystal's structure or ground state is in some doubt; see the notes after the results.", "structure": {"cell": {"a": 3.241, "c": 19.07}, "sites": [["Mo", "3a", 0, 0, 0], ["Se", "3a", 0, 0, 0.2447], ["S", "3a", 0, 0, 0.4131]], "relaxed_in": "r²SCAN+rVV10", "starting_structure": "a calculated one from the Open Quantum Materials Database"}, "values": {"electron_mass_mₑ": 0.68, "electron_masses_by_direction_mₑ": {"in the ab plane": 0.73, "along c": 0.61}, "electron_density_of_states_mass_mₑ": 2.3, "effective_density_of_conduction_states_at_300_K_per_cm3": 8.8e+19, "conduction_bottom_at": "near k = (0.18, 0.18, 0)", "distance_to_the_next_conduction_band_eV": 0.79, "hole_mass_mₑ": 0.83, "hole_masses_by_direction_mₑ": {"in the ab plane": 0.76, "along c": 1.1}, "hole_density_of_states_mass_mₑ": 0.83, "effective_density_of_valence_states_at_300_K_per_cm3": 1.9e+19, "valence_top_at": "zone-boundary point k = (0, 0, 1.5)", "distance_to_the_next_valence_band_eV": 1.8}, "ground_state": {"method": "r²SCAN+rVV10", "program": "dft", "energy_above_hull_meV_per_atom": 7, "magnetic_order": "none"}, "notes_on_the_results": {"notes": ["The remaining notes are on the crystal's structure and ground state.", "At its size, the gap in r²SCAN+rVV10 is typically 20 to 40% too narrow, by our tests, and can be under half the real one."]}, "run_times": {"this_property": ["r²SCAN+rVV10 single point with band energies, 6 runs (3 atoms, 196 k-points): from 4 s (bands at 132 k-points) to 8 s (bands at 320 k-points) on 4 vCPUs (AMD EPYC), summing to 33 s.", "BoltzTraP2, band interpolation and Boltzmann transport (3 atoms, 2 bands, 649 irreducible k-points): 12 s on 4 vCPUs (Intel Xeon).", "Together these used 3.0 vCPU-minutes."]}}